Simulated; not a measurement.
{"formula": "CaAgAu", "space_group": "C2/m", "property": "electric field gradients and quadrupole couplings", "method": {"name": "r²SCAN", "program": "dft", "known_error": "These runs use's own PAW data, which differ from the ground state's."}, "notes": ["The gradients are for atoms at rest. Vzz is the tensor's principal value of largest size. A coupling is the size of eQVzz/h, for the isotope's tabulated quadrupole moment Q (Stone, IAEA, INDC(NDS)-0833, 2021).", "Spin–orbit coupling is left out, which can move the gradients at and beside Au. In our tests it moved some heavy elements' by next to nothing, and Bi's in Bi₂Se₃ by over half."], "caution": "Some of these results are doubtful; see the notes after them.", "structure": {"cell": {"a": 10.65, "b": 4.593, "c": 7.155, "beta": 129.22}, "sites": [["Ca", "4i", 0.0471, 0, 0.2998], ["Ag", "4i", 0.3407, 0, 0.9029], ["Au", "4i", 0.3378, 0, 0.3052]], "relaxed_in": "r²SCAN", "starting_structure": "a calculated one from the Open Quantum Materials Database"}, "values": {"sites": {"Ca": {"Vzz_1e21_V_per_m2": 0.7, "asymmetry": 0.11, "isotope": "43Ca", "quadrupole_coupling_size_MHz": 0.687, "highest_NQR_line_MHz": 0.147}, "Ag": {"Vzz_1e21_V_per_m2": 4.97, "asymmetry": 0.17}, "Au": {"Vzz_1e21_V_per_m2": 17.6, "asymmetry": 0.64, "Vzz_axis": "at 85° to its shortest bond (to Au)", "isotope": "197Au", "quadrupole_coupling_size_MHz": 233, "highest_NQR_line_MHz": 124}}}, "ground_state": {"method": "r²SCAN", "program": "dft", "energy_above_hull_meV_per_atom": 27, "magnetic_order": "none"}, "notes_on_the_results": {"notes": ["By Löwdin's projections in the DFT code, Au's d orbitals hold 9.75 electrons, and dxy + dx²−y² − (dxz + dyz)/2 − dz² is −0.01, with z along the axis of Vzz. These counts move charge from anions to cations, so they compare only between sites with like neighbours, and to about 0.03 electron. A positive imbalance makes Vzz more positive, but uneven p orbitals, which aren't counted, often outweigh it.", "The gradient at Au is less sure than the known error says. Those of linear gold(I) were 11 to 38% too small, and those of square-planar gold(III) up to 1.9 mm/s off, most of all where the measured one is near zero.", "At Ca and Ag, a coarser mesh of k-points may change the gradient by up to a quarter, or by 0.04 × 10²¹ V/m² where it is small.", "The remaining notes are on the crystal's structure and ground state.", "The crystal lies 27 meV per atom above another structure of this formula, one built by analogy with a form of CaAuCd, in space group Pnma."]}, "run_times": {"this_property": ["r²SCAN single point with electric field gradients (6 atoms, 3,000 k-points): 48 s on 16 vCPUs (Intel Xeon).", "r²SCAN single point with electric field gradients on a coarser k-mesh as a check (6 atoms, 1,440 k-points): 2.3 min on 4 vCPUs (Intel Xeon).", "r²SCAN single point (6 atoms, 648 k-points): 34 s on 4 vCPUs (AMD EPYC).", "Together these used 24 vCPU-minutes."]}}